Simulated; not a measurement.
{"formula": "Cs2Cu3PdF12", "space_group": "R-3m", "property": "relaxed structure and formation energy", "method": {"name": "r²SCAN+U (U = 3 eV on Cu)", "program": "dft", "known_error": "On oxides, oxysalts and halides of mono- and divalent Cu in our tests, each left out of the fit of its elements' energies, it missed measured formation enthalpies by 0.02 eV per atom on average. Its competing phases and elements may have used any of our builds. Put on one zero, their energies agreed within 0.13 meV per atom in nine of ten, but about one magnetic run in fifty ended in another state."}, "notes": ["A learned potential took the relaxation's first steps, and DFT finished it. No distortion of lower symmetry was looked for, except any that an order of spins or orbitals brings, so the crystal may be unstable against one.", "The hull is built from a list of measured and predicted phases of these elements, in the same method. Most of those were relaxed by a learned potential and then loosely by DFT, which in a few left the potential's cell as it was.", "The energies of the metals with a U, and of O₂, F₂ and Cl₂, each have a shift that is fitted to measured formation enthalpies.", "A label such as F1 counts that element's sites, in the structure's order.", "The formation energy is relative to bcc Cs, Cu's fitted energy, fcc Pd (ferromagnetic in r²SCAN, unlike the real metal; the moments lower that metal by about 10 meV per Pd atom) and F₂'s fitted energy.", "Our list of phases has no other structure of this formula, so none was compared.", "Its gap is called direct or indirect in the zone of the magnetic cell, which is twice as large as the crystal's primitive cell and folds its bands.", "In our tests on five chlorides and bromides, the gap in r²SCAN with a U was up to 1.5 eV too narrow. We have tested no fluoride, whose gap may be several eV too narrow.", "r²SCAN+U can choose the wrong magnetic order, or give one to a crystal that really has none.", "Where Cu is beyond divalent, the gap and the moments can be false: r²SCAN with a U gave both to LaCuO₃, whose films are paramagnetic metals (Wang et al., arXiv:2504.07369, 2025)."], "caution": "Some of these results are doubtful; see the notes after them.", "values": {"formation_energy_eV_per_atom": -2.128, "energy_above_hull_meV_per_atom": 0, "band_gap_eV": 2.34, "gap_is_direct": true, "least_direct_gap_eV": 2.34, "density_g_per_cm3": 4.58, "volume_Å3_per_atom": 15.94, "magnetic_order": "antiferromagnetic", "kind_of_order_is_decided_in_this_method": true, "net_moment_μB_per_formula_unit": 0.0, "dimensions_of_bonding": 3, "is_polar": false, "nearest_neighbours_Å": {"Cu–F": 1.9, "Pd–F": 1.92, "Cs–F": 3.09}, "neighbours": {"Cs": "15 F at 3.09 to 3.61 Å [3 more F at 4.31 Å]", "Cu": "6 F (4 at 1.90 and 2 at 2.28 Å) [CuF₆ octahedron, uneven bonds, angles 86 to 94°]", "Pd": "6 F at 1.92 Å [PdF₆ octahedron]", "F1": "2 Cu at 1.90 Å (137° apart) and 2 Cs at 3.09 and 3.61 Å", "F2": "1 Pd at 1.92 Å, 1 Cu at 2.28 Å (Pd–F–Cu 135°) and 3 Cs (1 at 3.30 and 2 at 3.57 Å)"}, "shortest_distances_of_other_pairs_Å": {"Cu–Cu": 3.54, "Cu–Pd": 3.89}, "lowest_mixture_of_other_formulas": [{"formula": "CuF2", "space_group": "P2_1/c", "share_of_atoms": 0.5, "formation_energy_eV_per_atom": -1.878, "structure_is_from": "the Materials Project"}, {"formula": "Cs2PdF6", "space_group": "Fm-3m", "share_of_atoms": 0.5, "formation_energy_eV_per_atom": -2.372, "structure_is_from": "the Materials Project"}], "energy_above_that_mixture_meV_per_atom": -3}, "structure": {"cell": {"a": 7.08, "c": 19.836}, "sites": [["Cs", "6c", 0, 0, 0.3883], ["Cu", "9d", 0.5, 0, 0.5], ["Pd", "3a", 0, 0, 0], ["F", "18h", 0.1302, 0.8698, 0.1865], ["F", "18h", 0.1302, 0.8698, 0.9459]], "relaxed_in": "r²SCAN+U (U = 3 eV on Cu)", "before_relaxation": {"source": "a calculated one from the Alexandria database", "space_group": "R-3m", "cell": {"a": 7.187, "c": 19.852}, "sites": [["Cs", "6c", 0, 0, 0.3846], ["Cu", "9d", 0.5, 0, 0.5], ["Pd", "3a", 0, 0, 0], ["F", "18h", 0.1314, 0.8686, 0.1861], ["F", "18h", 0.1314, 0.8686, 0.9439]]}}, "notes_on_the_results": {"notes": ["Through its 6 F, Cu shares corners with 4 Cu (Cu–F–Cu 137°) and 2 Pd. Through its 6 F, Pd shares corners with 6 Cu. That count leaves out Cs.", "The relaxed crystal is itself among the listed phases, one from Alexandria.", "In its magnetic order, a distortion shifts atoms by up to 0.02 Å, which is averaged out in the structure that is given.", "Occupations of the d shells' natural orbitals, out of 1 for each spin, with U = 3 eV on Cu: Cu, majority 1.00 × 2, 0.99 × 2, 0.98 and minority 1.00 × 2, 0.99, 0.98, 0.22.", "The electrons with a U may settle in several states, and this is the lowest that a search found in this cell."]}, "run_times": {"relaxation_and_ground_state": ["The learned potential PET-MAD, first guess at the structure, which DFT may not use (18 atoms): 19 s on 4 vCPUs (AMD EPYC).", "r²SCAN+U single point, 6 runs (18 atoms): from 20 s (50 k-points, light settings) to 42 s (50 k-points, spin-polarised) on 4 vCPUs (Intel Xeon), summing to 3.1 min.", "r²SCAN+U single point, 10 runs (spin-polarised): from 15 s (36 atoms, 25 k-points, light settings) to 1.7 min (36 atoms, 100 k-points) on 16 vCPUs (Intel Xeon), summing to 6.5 min.", "r²SCAN+U search for the lowest filling of the orbitals, 2 runs (spin-polarised, light settings): 22 s (18 atoms, 2×2×2 k-mesh) and 40 s (36 atoms, 4 k-points) on 4 vCPUs (Intel Xeon).", "r²SCAN+U relaxation, 2 runs (spin-polarised): 28 s (18 atoms, 50 k-points, 7 steps) and 53 s (36 atoms, 18 k-points, 6 steps) on 16 vCPUs (Intel Xeon).", "r²SCAN+U single point with band energies, 2 runs (36 atoms, 100 k-points, spin-polarised): 3.1 min (bands at 56 k-points) and 4.9 min (bands at 40 k-points) on 16 vCPUs.", "Together these used 4.5 vCPU-hours."]}}